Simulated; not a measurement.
{"formula": "YScPt6", "space_group": "P4/mmm", "property": "orbital make-up of the electronic states", "method": {"name": "r²SCAN, with Löwdin's projections of the states", "program": "our DFT code", "known_error": "In our tests on 61 crystals, our DFT code and VASP agreed within 0.05 eV on a centre and 1 point on a share nine times in ten, but another choice of orbitals often changes a share by 10 to 60% of itself, and typically moves a centre by 0.1 eV, or by 0.3 for an early metal's d and 0.7 for a metal's p."}, "notes": ["Our DFT code projects the states on free atoms' orbitals, made orthogonal by Löwdin's method, and our own script averages over energy, so counts and shares are approximate.", "A shell's centre is the mean energy of the middle 80% of its filled states, over all its element's atoms, and its marks are the means around their 10% and 90% points. Its count includes its share of the bonds, so a formally empty shell has one too.", "Energies are from the Fermi level, and states are counted down to −12 eV, or −17 for Y 4d and Sc 3d. A shell may have gaps between its marks, so its centre is a mean and needn't be a level. Weight in a distant band can pull a mark far out, and the centre too.", "Densities of states are of both spins, and are converged to about 5%, except beside narrow peaks and in dips. Those at the Fermi level are averaged over about 0.1 eV, so beside a steep edge they take in its tail.", "The rest of the states lies in shells that aren't named, such as most elements' outer s, or in no orbital, as between the atoms. Most metals' empty p shells aren't projected on, so their neighbours' counts and shares take in part of that weight.", "The d shells of Y and Sc are wide enough to take in part of the neighbours' states, so their weight in the filled states and at the Fermi level can be too high.", "These states are calculated without spin–orbit coupling, which would split Pt 5d."], "values": {"filled_shells": {"Y 4d": {"electrons_per_atom": 2.2, "centre_eV": -3.37, "lower_mark_eV": -5.7, "upper_mark_eV": -0.6}, "Sc 3d": {"electrons_per_atom": 1.8, "centre_eV": -3.1, "lower_mark_eV": -5.6, "upper_mark_eV": -0.6}, "Pt 5d": {"electrons_per_atom": 9.0, "centre_eV": -3.19, "lower_mark_eV": -5.3, "upper_mark_eV": -1.1}}, "states_at_the_fermi_level_per_eV_per_atom": 0.73, "mean_states_per_eV_per_atom_in_ranges_from_the_fermi_level": {"−1.5 to 0 eV": 0.82, "−0.3 to 0 eV": 0.88, "0 to 0.3 eV": 0.52, "0 to 1.5 eV": 0.17}, "shares_at_the_fermi_level_percent": {"Pt 5d": 78, "Sc 3d": 4, "Y 4d": 4, "the rest": 13}, "states_at_the_fermi_level_per_eV_per_atom_of_its_element": {"Y 4d": 0.25, "Sc 3d": 0.26, "Pt 5d": 0.76}}, "structure": {"cell": {"a": 4.041, "c": 8.07}, "sites": [["Y", "1a", 0, 0, 0], ["Sc", "1b", 0, 0, 0.5], ["Pt", "1c", 0.5, 0.5, 0], ["Pt", "1d", 0.5, 0.5, 0.5], ["Pt", "4i", 0, 0.5, 0.2595]], "relaxed_in": "r²SCAN", "starting_structure": "a calculated one from the Alexandria database"}, "ground_state": {"method": "r²SCAN", "program": "our DFT code", "energy_above_hull_meV_per_atom": 6, "magnetic_order": "none"}, "notes_on_the_results": {"notes": ["Within 1.5 eV of the Fermi level the density of states, per eV and atom and averaged over about 0.1 eV, is highest (1.07) at the lower end of that range. Within 1.5 eV of the Fermi level it is lowest (0.029) at +1.05 eV."]}, "run_times": {"this_property": ["Our DFT code, r²SCAN single point with density of states (8 atoms, 405 k-points, 2,048-point k-mesh for the density of states): 44 s on 4 vCPUs (AMD EPYC)."]}}